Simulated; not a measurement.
{"formula": "SrSc2In3", "space_group": "P4/mmm", "property": "electric field gradients and quadrupole couplings", "method": {"name": "r²SCAN", "program": "dft", "known_error": "In our tests on 74 crystals, 83 quadrupole couplings of various elements lay typically 10% from the measured ones, and within 25% four times in five, though small ones can be far off."}, "notes": ["The gradients are for atoms at rest. Vzz is the tensor's principal value of largest size. A coupling is the size of eQVzz/h, for the isotope's tabulated quadrupole moment Q (Stone, IAEA, INDC(NDS)-0833, 2021). A site's number counts its element's sites in the structure's order.", "Spin–orbit coupling is left out, which can move the gradients at and beside In. In our tests it moved some heavy elements' by next to nothing, and Bi's in Bi₂Se₃ by over half."], "caution": "Some of these results are doubtful; see the notes after them.", "values": {"sites": {"Sr": {"Vzz_1e21_V_per_m2": -3.1, "asymmetry": 0.0, "isotope": "87Sr", "quadrupole_coupling_size_MHz": 22.8, "highest_NQR_line_MHz": 3.81}, "Sc": {"Vzz_1e21_V_per_m2": 0.87, "asymmetry": 0.0, "isotope": "45Sc", "quadrupole_coupling_size_MHz": 4.63, "highest_NQR_line_MHz": 0.993}, "In1": {"Vzz_1e21_V_per_m2": 2.78, "asymmetry": 0.0, "Vzz_axis": "along c (towards a neighbouring In)", "isotope": "115In", "quadrupole_coupling_size_MHz": 51.9, "highest_NQR_line_MHz": 8.65}, "In2": {"Vzz_1e21_V_per_m2": -2.85, "asymmetry": 0.0, "Vzz_axis": "along c (towards a neighbouring In)", "isotope": "115In", "quadrupole_coupling_size_MHz": 53.1, "highest_NQR_line_MHz": 8.85}}}, "structure": {"cell": {"a": 3.679, "c": 11.318}, "sites": [["Sr", "1a", 0, 0, 0], ["Sc", "2g", 0, 0, 0.3503], ["In", "1d", 0.5, 0.5, 0.5], ["In", "2h", 0.5, 0.5, 0.2039]], "relaxed_in": "r²SCAN", "starting_structure": "a calculated one from the Alexandria database"}, "ground_state": {"method": "r²SCAN", "program": "dft", "energy_above_hull_meV_per_atom": 54, "magnetic_order": "none"}, "notes_on_the_results": {"notes": ["By Löwdin's projections, In1's p orbital along the axis of Vzz holds 0.78 electrons, and the two across it 0.86 each on average; In2's p orbital along the axis of Vzz holds 0.81 electrons, and the two across it 0.77 each on average. These counts move charge from anions to cations, so they compare only between sites with like neighbours, and to about 0.03 electron. In our tests an imbalance of under 0.2 electron followed the gradient poorly.", "At Sr and Sc, a coarser mesh of k-points may change the gradient by up to a quarter, or by 0.04 × 10²¹ V/m² where it is small."]}, "run_times": {"this_property": ["r²SCAN single point with electric field gradients (6 atoms, 2,420 k-points): 10 s on 16 vCPUs (AMD EPYC).", "r²SCAN single point with electric field gradients (6 atoms, 1,152 k-points): 18 s on 4 vCPUs (AMD EPYC).", "r²SCAN single point (6 atoms, 588 k-points): 16 s on 4 vCPUs (AMD EPYC).", "Together these used 4.9 vCPU-minutes."]}}